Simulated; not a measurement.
{"formula": "AgTaS3", "space_group": "Pnma", "property": "electric field gradients and quadrupole couplings", "method": {"name": "r²SCAN", "program": "dft", "known_error": "In our tests on 74 crystals, 83 quadrupole couplings of various elements lay typically 10% from the measured ones, and within 25% four times in five, though small ones can be far off."}, "notes": ["The gradients are for atoms at rest. Vzz is the tensor's principal value of largest size. A coupling is the size of eQVzz/h, for the isotope's tabulated quadrupole moment Q (Stone, IAEA, INDC(NDS)-0833, 2021). A site's number counts its element's sites in the structure's order.", "Spin–orbit coupling is left out, which can move the gradients at and beside Ta. In our tests it moved some heavy elements' by next to nothing, and Bi's in Bi₂Se₃ by over half.", "The remaining notes are on the crystal's structure and ground state.", "r²SCAN puts Cu's and Ag's filled d levels too high, so such a compound's gap is typically 0.6 to 1.1 eV too narrow, and can close."], "caution": "Some of these results are doubtful; see the notes after them.", "structure": {"cell": {"a": 10.388, "b": 3.529, "c": 12.569}, "sites": [["Ag", "4c", 0.2412, 0.25, 0.2086], ["Ta", "4c", 0.4013, 0.25, 0.8739], ["S", "4c", 0.2538, 0.25, 0.4121], ["S", "4c", 0.4292, 0.25, 0.0905], ["S", "4c", 0.4373, 0.25, 0.6966]], "relaxed_in": "r²SCAN", "starting_structure": "a calculated one from the Open Quantum Materials Database"}, "values": {"sites": {"Ag": {"Vzz_1e21_V_per_m2": -8.19, "asymmetry": 0.2}, "Ta": {"Vzz_1e21_V_per_m2": -16.7, "asymmetry": 0.36, "isotope": "181Ta", "quadrupole_coupling_size_MHz": 1283, "highest_NQR_line_MHz": 271}, "S1": {"Vzz_1e21_V_per_m2": 1.53, "asymmetry": 0.85, "Vzz_axis": "at 74° to its shortest bond (to Ta)", "isotope": "33S", "quadrupole_coupling_size_MHz": 2.57, "highest_NQR_line_MHz": 1.43}, "S2": {"Vzz_1e21_V_per_m2": -2.73, "asymmetry": 0.15, "Vzz_axis": "along c (towards a neighbouring Ta)", "isotope": "33S", "quadrupole_coupling_size_MHz": 4.59, "highest_NQR_line_MHz": 2.3}, "S3": {"Vzz_1e21_V_per_m2": -7.41, "asymmetry": 0.33, "Vzz_axis": "towards a neighbouring Ta", "isotope": "33S", "quadrupole_coupling_size_MHz": 12.4, "highest_NQR_line_MHz": 6.33}}}, "ground_state": {"method": "r²SCAN", "program": "dft", "energy_above_hull_meV_per_atom": 32, "magnetic_order": "none"}, "notes_on_the_results": {"notes": ["By Löwdin's projections, S1's p orbital along the axis of Vzz holds 1.53 electrons, and the two across it 1.52 each on average; S2's p orbital along the axis of Vzz holds 1.62 electrons, and the two across it 1.54 each on average; S3's p orbital along the axis of Vzz holds 1.56 electrons, and the two across it 1.49 each on average. These counts move charge from anions to cations, so they compare only between sites with like neighbours, and to about 0.03 electron. In our tests an imbalance of under 0.2 electron followed the gradient poorly.", "Where the asymmetry is near 1, Vzz's sign and axis say little.", "The remaining notes are on the crystal's structure and ground state.", "The crystal lies 32 meV per atom above another structure of this formula, one from our own calculations in space group P-1.", "Another structure of this formula, a measured one (COD 1509528) in space group Cmcm, lies 20 meV per atom below the crystal."]}, "run_times": {"this_property": ["r²SCAN single point with electric field gradients (20 atoms, 108 k-points): 13 s on 16 vCPUs (Intel Xeon).", "r²SCAN single point (20 atoms, 108 k-points): 10 s on 16 vCPUs (AMD EPYC).", "Together these used 6.1 vCPU-minutes."]}}